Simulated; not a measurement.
{"formula": "Sr3CoNbO7", "space_group": "Aea2", "property": "effective masses", "method": {"name": "r²SCAN+U without spin–orbit coupling or phonons, as the bare bands' conductivity masses, averaged over each edge's carriers at 300 K", "program": "The DFT code and BoltzTraP2 26.3.1", "known_error": "We have no test on magnets, whose masses depend strongly on the functional and the U."}, "notes": ["A carrier's mass is the harmonic mean over directions.", "The distance to the next band is the least at one k-point, among the states within 0.1 eV of the edge.", "The moments are held in their order, which a real crystal may have lost at 300 K. Another order, even of nearly the same energy, can halve or double a heavy mass.", "Values are capped at 50 mₑ. A heavier mass is only rough, and the interpolation's noise can make it far too light.", "These masses can depend strongly on the U, and with the same U two codes differed by a quarter in one of our tests. Real carriers in such a crystal may hop as small polarons, which are left out.", "Coordinates of k are in the reciprocal axes of the conventional cell.", "The remaining notes are on the crystal's structure and ground state.", "In our tests on oxides, the gap in r²SCAN with a U missed measured ones by 0.5 eV on average, and was about as often too wide as too narrow.", "r²SCAN+U can choose the wrong magnetic order, or give one to a crystal that really has none."], "caution": "Some of these results are doubtful; see the notes after them.", "values": {"electron_mass_mₑ": 0.51, "electron_masses_by_direction_mₑ": {"along a": 0.34, "along b": 0.34, "along c": "over 50"}, "electron_density_of_states_mass_mₑ": 1.2, "effective_density_of_conduction_states_at_300_K_per_cm3": 3.4e+19, "conduction_bottom_at": "Γ", "distance_to_the_next_conduction_band_of_its_spin_eV": 0.77, "hole_mass_mₑ": 0.96, "hole_masses_by_direction_mₑ": {"along a": 0.63, "along b": 0.64, "along c": "over 50"}, "hole_density_of_states_mass_mₑ": 2.7, "effective_density_of_valence_states_at_300_K_per_cm3": 1.1e+20, "valence_top_at": "zone-boundary point k = (0.5, 0, 1)", "distance_to_the_next_valence_band_of_its_spin_eV": 0.68}, "structure": {"cell": {"a": 5.495, "b": 5.494, "c": 21.449}, "sites": [["Sr", "4a", 0, 0, 0], ["Sr", "4a", 0, 0, 0.1644], ["Sr", "4a", 0, 0, 0.3742], ["Co", "4a", 0, 0, 0.5765], ["Nb", "4a", 0, 0, 0.7762], ["O", "4a", 0, 0, 0.4833], ["O", "4a", 0, 0, 0.6882], ["O", "4a", 0, 0, 0.8724], ["O", "8b", 0.2378, 0.2399, 0.5852], ["O", "8b", 0.1956, 0.1956, 0.2791]], "relaxed_in": "r²SCAN+U (U = 2.3 eV on Co)", "starting_structure": "a calculated one from the Alexandria database"}, "ground_state": {"method": "r²SCAN+U", "program": "dft", "energy_above_hull_meV_per_atom": 32, "magnetic_order": "antiferromagnetic", "kind_of_order_is_decided_in_this_method": false}, "notes_on_the_results": {"notes": ["Electrons, whose edge lies at Γ: 0.34 mₑ along a, 0.34 along b and over 84000 along c, with a harmonic mean of 0.51. Their density-of-states mass, with all bands and valleys, is 1.22 mₑ. At the edge's own wavevector, the next band of its spin lies 0.87 eV higher. Among the states within 0.1 eV of the edge, that vertical distance falls to about 0.77 eV.", "Holes, whose edge lies at the zone-boundary point k = (0.5, 0, 1): 0.63 mₑ along a, 0.64 along b and 280 along c, with a harmonic mean of 0.96. Their density-of-states mass, with all bands and valleys, is 2.71 mₑ. At the edge's own wavevector, the next band of its spin lies 0.76 eV lower. Among the states within 0.1 eV of the edge, that vertical distance falls to about 0.68 eV.", "HSE06 puts the valence top at zone-boundary point k = (0, 0.5, 0.5), so the holes' masses may differ from these.", "The gap of these bands, 0.80 eV, is well under HSE06's, 1.76, but HSE06 can overstate the gaps of such compounds, so either may be the nearer.", "The remaining notes are on the crystal's structure and ground state.", "The crystal's relaxation moved far from the starting structure.", "An estimate puts this formula's other structure higher. It rests on a stored DFT result in the DFT code's r²SCAN+U."]}, "run_times": {"this_property": ["r²SCAN+U single point with band energies, 7 runs (24 atoms, 189 k-points, spin-polarised): from 29 s (bands at 1 k-point) to 5.3 min (bands at 320 k-points) on 16 vCPUs, summing to 22 min.", "BoltzTraP2, band interpolation and Boltzmann transport (24 atoms, 4 bands, 835 irreducible k-points): 24 s on 4 vCPUs (AMD EPYC).", "Together these used 5.8 vCPU-hours."]}}